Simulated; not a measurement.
{"material": "amorphous SiO₂/largely crystalline HfO₂ with an oxide layer of 75% Nb and 25% Li", "family": "dipole layers between amorphous silica and largely crystalline hafnia", "design": {"dopant": "Li", "codopant": "Nb", "share": 75}, "added_cations_1e14_per_cm2": {"Li": 1.81, "Nb": 5.44}, "method": "Learned potentials made this structure. NEP89 quenched the two films, and PET-MAD relaxed them, and then, with every mass set to 25 u, melted the middle of the stack at 5000 K, held it at 3200 K for 4.5 ps, cooled it to 1400 K in 9 ps and then to 100 K, and relaxed it. r²SCAN at 500 eV (PAW, Γ point, dipole correction) then relaxed it for up to 12 steps, towards 0.12 eV/Å. Atoms tagged 0 stayed where the potentials put them, and those tagged 2 moved as one body. The undoped stacks' and crystalline oxides' values were calculated beforehand in the DFT code, with the same PAW files. A threshold shift is the vacuum step of a blank, which is the same stack with a layer of HfO₂, less this stack's.", "check_against_measurements": "This method missed its check: for six elements, differences between mean shifts were 0.32 V off, where 0.25 was allowed and predicting no change gives 0.44. That supports a large change's direction, and not its size. The other quantities are unchecked. No measured shift was compared for Li. No measured shift was compared for Nb.", "limits": "There is no silicon channel, gate metal or fixed charge, and the layer was put at the interface by hand. The potentials have no explicit long-range electrostatics. PET-MAD's energies favour large dipoles more than r²SCAN's do, so it probably exaggerates differences between layers. The slab's free faces can set its gap. The melt's height is fixed by an assumed volume for each oxide, which the added thickness mostly repeats.", "note": "This is one small glass. Its step scatters from glass to glass by 0.6 to 1.2 V, depending on the layer, so only the mean of many is a prediction. A state's shares are as the DFT code divides it among the atoms, and another division would give other shares.", "zero_of_the_shifts": "The blank only adds HfO₂ to HfO₂, which should shift nothing, yet its vacuum step lies 0.26 ± 0.05 V from that of the stack with no layer, for an unknown cause. So the zero of these shifts is unsure by about that much, and those from the blank were mostly more negative than the measured ones.", "threshold_shift_of_all_cells_V": {"mean": -0.38, "standard_error": 0.066, "cells": 128, "mean_from_the_stack_with_no_layer": -0.116}, "r2SCAN": {"vacuum_step_hafnia_less_silica_eV": -2.743, "slab_gap_eV": 1.739, "highest_filled_state_shares": {"O": 0.93, "Si": 0.05, "Hf": 0.0, "Nb": 0.0, "Li": 0.02}, "lowest_empty_state_shares": {"O": 0.32, "Si": 0.01, "Hf": 0.03, "Nb": 0.63, "Li": 0.0}, "threshold_shift_V": 1.281, "largest_force_left_eV_per_angstrom": 0.102, "dopants": {"Li": {"effective_coordination_number": 2.34, "oxygen_bond_angstrom": 1.896, "share_of_its_oxygens_on_Si": 0.6, "share_of_its_oxygens_on_Hf": 0.6}, "Nb": {"effective_coordination_number": 5.03, "oxygen_bond_angstrom": 1.949, "share_of_its_oxygens_on_Si": 0.32, "share_of_its_oxygens_on_Hf": 0.6}}, "Si_O_Si_bridges": 41, "oxygens_on_one_Si": 14, "O_O_bonds": 0}, "structure_from_the_learned_potentials": {"cell_angstrom": [10.5, 10.5, 29.0], "elements": "O Si O O O O O O O O O O O Si Si Si O O Si Si O O O O Si Si O Si Si O Si O Si O O O O Si O Si Si O O O Si O O O O O Si O O O O O O O Si O Si O Si O O Si Si Si Si O O O Hf O O Hf Hf O O O O O O O O O O O O Hf O O O Hf O Hf O O O O O O Hf O Hf O O Hf Hf Hf O O Hf O O O Hf Hf O O O O Hf O Hf Hf O Hf O Hf O Hf O O Hf Hf O O O Hf O O O Hf Nb O O O Li O O O O O O Li Nb O Nb Nb O O O Nb Nb O O O", "tags": "011001110001000011001101111100011001001110000010100101100001111000110011111211222221112122211112112122211122112122221122112121221122211222111212111111111111111111111111", "positions_angstrom": [[9.02, 7.674, 5.989], [10.484, 8.005, 13.505], [3.416, 3.076, 11.575], [6.569, 7.898, 8.599], [5.704, 0.952, 7.641], [0.13, 4.397, 14.961], [9.551, 3.903, 12.571], [2.918, 1.278, 9.928], [7.184, 9.766, 6.051], [5.627, 4.313, 5.423], [6.888, 3.154, 7.308], [4.484, 1.168, 16.881], [9.786, 10.264, 5.949], [10.114, 6.482, 6.327], [3.222, 9.884, 6.269], [6.782, 3.162, 5.68], [1.898, 7.158, 16.797], [4.191, 2.168, 14.319], [4.653, 4.762, 6.689], [9.652, 3.538, 5.964], [2.227, 4.97, 10.079], [0.86, 2.798, 10.984], [3.261, 10.345, 7.821], [5.895, 2.596, 9.676], [4.238, 5.552, 14.218], [2.197, 6.592, 9.84], [1.277, 9.715, 9.873], [3.333, 0.808, 14.166], [9.175, 4.836, 8.586], [6.327, 1.685, 5.189], [5.993, 0.391, 6.117], [5.659, 6.018, 10.3], [0.205, 8.666, 10.575], [0.166, 2.249, 5.822], [3.303, 5.57, 6.264], [1.571, 4.619, 12.653], [5.41, 5.811, 7.655], [2.508, 6.942, 6.681], [6.708, 2.322, 12.768], [3.514, 1.459, 11.431], [7.803, 8.871, 9.34], [2.224, 7.022, 8.274], [3.272, 8.268, 6.189], [9.987, 6.098, 7.919], [8.67, 9.215, 6.48], [1.891, 0.118, 5.648], [9.074, 8.44, 10.31], [4.352, 3.371, 7.525], [5.556, 8.028, 12.088], [10.084, 5.055, 5.517], [0.534, 0.724, 6.351], [9.702, 4.427, 10.026], [1.067, 7.062, 5.97], [1.416, 8.267, 14.36], [5.282, 4.406, 14.838], [8.748, 9.251, 8.101], [8.274, 3.358, 5.108], [9.363, 3.619, 7.547], [5.638, 2.512, 8.114], [2.674, 0.768, 12.679], [4.803, 6.836, 11.44], [4.309, 5.742, 12.646], [9.781, 3.214, 11.087], [4.597, 10.316, 5.549], [0.81, 0.624, 7.981], [6.348, 6.304, 8.855], [2.049, 3.892, 11.276], [0.125, 4.821, 13.339], [2.168, 0.381, 8.871], [7.698, 5.417, 8.85], [3.411, 7.248, 10.67], [0.806, 7.168, 10.404], [0.604, 7.739, 18.51], [9.032, 8.196, 18.41], [7.135, 9.112, 20.325], [2.011, 0.857, 23.46], [1.8, 0.217, 19.724], [0.342, 8.966, 20.187], [3.76, 7.256, 23.891], [3.76, 10.063, 23.832], [7.258, 10.065, 23.84], [7.261, 2.006, 23.89], [3.76, 4.813, 23.837], [6.931, 4.203, 17.456], [0.114, 6.263, 19.801], [0.14, 9.068, 16.695], [9.0, 4.86, 21.884], [6.977, 9.056, 16.211], [9.009, 7.581, 22.076], [9.009, 0.859, 23.462], [5.508, 10.108, 21.878], [7.775, 0.923, 19.304], [1.687, 4.433, 17.682], [8.892, 9.804, 19.753], [1.891, 1.641, 18.232], [2.01, 6.108, 23.464], [3.629, 3.914, 20.062], [9.14, 4.567, 18.468], [8.999, 10.109, 21.878], [5.202, 6.786, 17.894], [7.258, 4.816, 23.845], [5.509, 4.86, 21.883], [5.511, 0.858, 23.463], [4.957, 0.771, 11.559], [5.743, 4.328, 19.471], [3.948, 8.936, 20.283], [3.76, 2.004, 23.89], [0.261, 3.444, 22.364], [3.861, 8.165, 18.507], [1.798, 4.935, 19.77], [2.008, 4.855, 21.881], [5.391, 9.669, 18.202], [3.762, 8.694, 22.361], [2.011, 2.329, 22.072], [5.51, 7.581, 22.078], [2.007, 10.104, 21.877], [5.687, 0.234, 19.844], [8.658, 5.611, 20.028], [0.258, 10.063, 23.829], [0.261, 7.256, 23.89], [4.549, 4.288, 17.655], [4.828, 6.702, 15.22], [0.261, 8.693, 22.36], [0.247, 3.554, 20.245], [7.26, 3.449, 22.367], [9.165, 2.526, 19.189], [7.262, 7.257, 23.892], [3.761, 3.445, 22.364], [2.507, 6.742, 19.229], [6.82, 1.377, 10.88], [0.262, 2.004, 23.889], [9.009, 6.11, 23.467], [5.512, 2.331, 22.078], [3.727, 8.916, 16.486], [8.632, 7.969, 16.295], [5.511, 6.109, 23.468], [9.01, 2.333, 22.076], [0.259, 4.814, 23.835], [10.322, 0.894, 19.615], [3.76, 2.373, 18.269], [6.82, 6.038, 19.746], [2.01, 7.578, 22.074], [3.687, 0.959, 19.859], [7.26, 8.698, 22.364], [6.146, 2.591, 14.434], [2.094, 0.462, 15.256], [6.537, 1.012, 15.328], [5.602, 2.286, 19.214], [0.684, 1.771, 16.808], [7.101, 10.132, 10.047], [10.337, 6.407, 13.293], [7.599, 3.617, 20.243], [2.056, 9.3, 18.293], [9.447, 2.609, 17.153], [2.766, 5.246, 14.914], [5.026, 9.594, 12.58], [8.672, 4.348, 16.548], [4.431, 10.108, 14.415], [1.368, 5.439, 16.183], [1.866, 9.15, 15.931], [7.788, 3.549, 15.107], [0.172, 8.914, 12.207], [7.55, 6.212, 16.182], [5.4, 10.132, 16.188], [5.691, 5.612, 16.592], [8.718, 2.058, 10.84], [10.043, 6.18, 16.658], [9.263, 8.385, 14.484]]}, "structure_after_r2SCAN": {"cell_angstrom": [10.5, 10.5, 29.0], "elements": "O Si O O O O O O O O O O O Si Si Si O O Si Si O O O O Si Si O Si Si O Si O Si O O O O Si O Si Si O O O Si O O O O O Si O O O O O O O Si O Si O Si O O Si Si Si Si O O O Hf O O Hf Hf O O O O O O O O O O O O Hf O O O Hf O Hf O O O O O O Hf O Hf O O Hf Hf Hf O O Hf O O O Hf Hf O O O O Hf O Hf Hf O Hf O Hf O Hf O O Hf Hf O O O Hf O O O Hf Nb O O O Li O O O O O O Li Nb O Nb Nb O O O Nb Nb O O O", "tags": "011001110001000011001101111100011001001110000010100101100001111000110011111211222221112122211112112122211122112122221122112121221122211222111212111111111111111111111111", "positions_angstrom": [[9.02, 7.674, 5.989], [10.667, 8.241, 13.504], [3.514, 3.175, 11.492], [6.569, 7.898, 8.599], [5.704, 0.952, 7.641], [0.253, 4.684, 15.017], [9.672, 4.141, 12.608], [2.94, 1.292, 9.919], [7.184, 9.766, 6.051], [5.627, 4.313, 5.423], [6.888, 3.154, 7.308], [4.676, 1.555, 16.861], [9.786, 10.264, 5.949], [10.114, 6.482, 6.327], [3.222, 9.884, 6.269], [6.782, 3.162, 5.68], [2.135, 7.531, 16.796], [4.325, 2.484, 14.264], [4.653, 4.762, 6.689], [9.652, 3.538, 5.964], [2.252, 5.045, 10.106], [0.918, 2.894, 11.079], [3.261, 10.345, 7.821], [5.954, 2.631, 9.668], [4.381, 5.839, 14.21], [2.211, 6.657, 9.844], [1.312, 9.728, 9.849], [3.5, 1.105, 14.13], [9.175, 4.836, 8.586], [6.327, 1.685, 5.189], [5.993, 0.391, 6.117], [5.662, 6.045, 10.3], [0.215, 8.714, 10.552], [0.166, 2.249, 5.822], [3.303, 5.57, 6.264], [1.723, 4.698, 12.716], [5.41, 5.811, 7.655], [2.508, 6.942, 6.681], [6.769, 2.562, 12.715], [3.597, 1.557, 11.377], [7.802, 8.892, 9.342], [2.224, 7.022, 8.274], [3.272, 8.268, 6.189], [9.987, 6.098, 7.919], [8.67, 9.215, 6.48], [1.891, 0.118, 5.648], [9.085, 8.483, 10.323], [4.352, 3.371, 7.525], [5.618, 8.176, 11.966], [10.084, 5.055, 5.517], [0.534, 0.724, 6.351], [9.73, 4.459, 10.026], [1.067, 7.062, 5.97], [1.595, 8.603, 14.326], [5.425, 4.711, 14.858], [8.748, 9.251, 8.101], [8.274, 3.358, 5.108], [9.363, 3.619, 7.547], [5.638, 2.512, 8.114], [2.782, 0.956, 12.684], [4.848, 6.961, 11.381], [4.399, 5.919, 12.637], [9.844, 3.333, 11.166], [4.597, 10.316, 5.549], [0.81, 0.624, 7.981], [6.348, 6.304, 8.855], [2.125, 3.977, 11.305], [0.284, 5.024, 13.369], [2.168, 0.381, 8.871], [7.698, 5.417, 8.85], [3.434, 7.339, 10.641], [0.822, 7.215, 10.435], [0.811, 8.169, 18.488], [9.234, 8.62, 18.392], [7.341, 9.568, 20.305], [2.211, 1.337, 23.431], [2.011, 0.633, 19.667], [0.55, 9.406, 20.158], [3.96, 7.736, 23.863], [3.96, 10.543, 23.804], [7.459, 10.545, 23.811], [7.462, 2.486, 23.862], [3.96, 5.293, 23.809], [7.108, 4.557, 17.396], [0.321, 6.683, 19.75], [0.345, 9.417, 16.658], [9.2, 5.34, 21.855], [7.153, 9.405, 16.193], [9.209, 8.061, 22.048], [9.209, 1.339, 23.434], [5.709, 10.588, 21.85], [7.981, 1.347, 19.244], [1.879, 4.842, 17.684], [9.094, 10.24, 19.715], [2.082, 2.052, 18.18], [2.21, 6.588, 23.436], [3.836, 4.351, 20.059], [9.337, 4.957, 18.366], [9.199, 10.588, 21.849], [5.392, 7.173, 17.832], [7.458, 5.296, 23.817], [5.709, 5.34, 21.854], [5.711, 1.338, 23.435], [5.043, 0.881, 11.559], [5.949, 4.736, 19.419], [4.138, 9.381, 20.252], [3.96, 2.484, 23.861], [0.461, 3.924, 22.336], [4.076, 8.567, 18.479], [2.011, 5.37, 19.738], [2.208, 5.335, 21.853], [5.603, 10.074, 18.181], [3.962, 9.173, 22.332], [2.211, 2.809, 22.044], [5.71, 8.061, 22.05], [2.208, 10.584, 21.848], [5.886, 0.667, 19.802], [8.889, 5.988, 19.95], [0.458, 10.543, 23.801], [0.461, 7.736, 23.861], [4.737, 4.689, 17.647], [5.001, 7.024, 15.15], [0.461, 9.173, 22.331], [0.411, 4.028, 20.217], [7.46, 3.929, 22.338], [9.367, 2.933, 19.144], [7.462, 7.737, 23.864], [3.961, 3.924, 22.335], [2.717, 7.167, 19.219], [6.902, 1.451, 10.873], [0.462, 2.484, 23.86], [9.209, 6.59, 23.439], [5.713, 2.811, 22.049], [3.944, 9.279, 16.474], [8.816, 8.315, 16.29], [5.711, 6.589, 23.439], [9.21, 2.812, 22.047], [0.459, 5.294, 23.806], [10.532, 1.328, 19.606], [3.957, 2.778, 18.223], [7.06, 6.439, 19.666], [2.21, 8.058, 22.046], [3.882, 1.4, 19.819], [7.46, 9.178, 22.335], [6.268, 2.903, 14.372], [2.289, 0.801, 15.256], [6.717, 1.365, 15.3], [5.808, 2.704, 19.185], [0.894, 2.166, 16.704], [7.154, 10.203, 10.032], [10.608, 6.63, 13.344], [7.824, 4.044, 20.206], [2.268, 9.717, 18.238], [9.624, 2.936, 17.108], [2.912, 5.578, 14.918], [5.108, 9.716, 12.575], [8.865, 4.647, 16.463], [4.609, 10.424, 14.394], [1.529, 5.832, 16.18], [2.07, 9.485, 15.896], [7.924, 3.897, 15.059], [0.242, 9.079, 12.16], [7.751, 6.562, 16.138], [5.593, 10.5, 16.171], [5.896, 5.985, 16.54], [8.797, 2.148, 10.983], [10.26, 6.615, 16.623], [9.446, 8.637, 14.473]]}, "run_times": ["melt and quench of 2 cells with the learned potential PET-MAD, 64 runs (168 atoms): 2,368 to 6,025 s each on 4 vCPUs (AMD EPYC, Intel Xeon).", "r²SCAN relaxation, 128 runs (168 atoms): 86 to 1,017 s each on 16 vCPUs (AMD EPYC, Intel Xeon).", "HSE06 single point, 4 runs (168 atoms): 381 to 480 s each on 16 vCPUs (AMD EPYC)."]}